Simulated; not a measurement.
{"formula": "AgGaO2", "space_group": "Pna2_1", "property": "surface energy and band edges", "of": {"face": "(1 1 0)", "terminations": ["half a plane of Ag, with Ag at 0.42 Å and O at 0.56 Å beneath it as cut", "half a plane of Ag, with O at 0.47 Å beneath it as cut"]}, "method": {"name": "r²SCAN on a slab", "program": "dft"}, "notes": ["The cut leaves half of one plane on each side, and a face that ends in a whole plane can have very different values.", "The cut breaks 10.0 Ag–O (2.32 to 2.48 Å) and 4.0 Ga–O (1.84 to 1.85 Å) bonds per nm², for the two new faces together.", "The slab's two sides differ, so its energy and stress are their means, and any pair of numbers is in the order of the terminations.", "The slab is bare and stoichiometric. A learned potential (PET-OMat) chose its cut.", "The remaining notes are on the crystal's structure and ground state.", "A real form can lie above another if it is made at high pressure or temperature. DFT can also misrank two forms, as r²SCAN puts rutile above anatase, and hcp Co above bcc.", "r²SCAN puts Cu's and Ag's filled d levels too high, so such a compound's gap is typically 0.8 to 1.5 eV too narrow, and can close."], "caution": "Some of these results are doubtful; see the notes after them.", "structure": {"cell": {"a": 5.531, "b": 7.161, "c": 5.504}, "sites": [["Ag", "4a", 0.0479, 0.1292, 0], ["Ga", "4a", 0.0624, 0.6243, 0.0035], ["O", "4a", 0.0395, 0.5814, 0.3327], ["O", "4a", 0.1173, 0.1669, 0.4267]], "relaxed_in": "r²SCAN", "starting_structure": "a measured one from the Crystallography Open Database", "slab": {"atoms": 160, "thickness_A": 21.9, "surface_cell": {"a": 9.05, "b": 11.01, "gamma": 90.0}}}, "values": {"mean_surface_energy_J_per_m2": null, "ionisation_energy_eV": null, "electron_affinity_eV": null}, "ground_state": {"method": "r²SCAN", "program": "dft", "energy_above_hull_meV_per_atom": 89, "magnetic_order": "none"}, "notes_on_the_results": {"notes": ["As cut, the slab has an electric field inside, from a polar cut or from charge that passes between its sides, and it wasn't relaxed. Another termination of this face needn't have one. Such a field tilts a slab's levels, and makes its energy depend on its thickness. So its figures are unreliable, and none is given as a value.", "The remaining notes are on the crystal's structure and ground state.", "The crystal lies 89 meV per atom above another structure of this formula, one from the Materials Project in space group P6_3/mmc."], "on_the_method": {"known_error": "None applies, since it gives no value."}}, "run_times": {"this_property": ["The learned potential PET-OMat, first guess at the structure, which DFT may not use (16 atoms): 10 s on 4 vCPUs (AMD EPYC).", "The learned potential PET-OMat, screening and relaxations of candidate slabs, 3 runs (at most 128 atoms): from 2.1 min (1 face) to 14 min (13 faces) on 16 vCPUs (AMD EPYC), summing to 18 min.", "r²SCAN single point, 14 runs: from 16 s (48 atoms, 6 k-points, cell with vacuum) to 11 min (160 atoms, 30 k-points, cell with vacuum) on 16 vCPUs, summing to 30 min.", "r²SCAN single point, 5 runs: from 28 s (16 atoms, 180 k-points) to 41 s (32 atoms, 9 k-points, cell with vacuum) on 4 vCPUs (AMD EPYC), summing to 2.7 min.", "r²SCAN relaxation in a fixed cell, 6 runs (cell with vacuum): from 30 s (32 atoms, 16 k-points, 7 steps) to 90 s (80 atoms, 12 k-points, 6 steps) on 16 vCPUs (AMD EPYC), summing to 4.9 min.", "r²SCAN single point with band energies, 3 runs (cell with vacuum): from 70 s (48 atoms, 36 k-points, bands at 28 k-points) to 2.5 min (80 atoms, 24 k-points, bands at 22 k-points) on 16 vCPUs (AMD EPYC), summing to 5.1 min.", "r²SCAN single point with band energies, 2 runs (16 atoms, bands at 1 k-point): 14 s (64 k-points) and 18 s (96 k-points) on 4 vCPUs (AMD EPYC).", "HSE06 single point with band energies (16 atoms, 64 k-points, bands at 3 k-points): 52 s on 16 vCPUs (AMD EPYC).", "HSE06 single point, 3 runs (cell with vacuum): from 4.2 min (32 atoms, 9 k-points) to 13 min (48 atoms, 6 k-points) on 16 vCPUs (AMD EPYC), summing to 22 min.", "Together these used 22 vCPU-hours.", "These runs were for 4 cuts of its faces together."]}}